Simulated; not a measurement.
{"formula": "Cs2K2OBr2", "space_group": "I4/mmm", "property": "relaxed structure and formation energy", "method": {"name": "r²SCAN+rVV10", "program": "dft"}, "notes": ["A learned potential took the relaxation's first steps, and DFT finished it. No distortion of lower symmetry was looked for, except any that an order of spins or orbitals brings, so the crystal may be unstable against one.", "The hull is built from a list of measured and predicted phases of these elements, in the same method. Most of those were relaxed by a learned potential and then loosely by DFT, which in a few left the potential's cell as it was.", "The formation energy is relative to bcc Cs, bcc K, O₂ molecules and solid Br₂.", "Our list of phases has no other structure of this formula, so none was compared.", "The gap in r²SCAN+rVV10 is typically 20 to 30% too narrow, by our tests."], "structure": {"cell": {"a": 5.234, "c": 17.642}, "sites": [["Cs", "4e", 0, 0, 0.1557], ["K", "4c", 0, 0.5, 0], ["O", "2a", 0, 0, 0], ["Br", "4e", 0, 0, 0.3713]], "relaxed_in": "r²SCAN+rVV10", "before_relaxation": {"source": "a calculated one, made by putting other elements into a structure from the Materials Project or the Crystallography Open Database and relaxing it with the learned potential PET-OMat", "space_group": "I4/mmm", "cell": {"a": 5.365, "c": 18.361}, "sites": [["Cs", "4e", 0, 0, 0.1527], ["K", "4c", 0, 0.5, 0], ["O", "2a", 0, 0, 0], ["Br", "4e", 0, 0, 0.3689]]}}, "values": {"formation_energy_eV_per_atom": -1.705, "energy_above_hull_meV_per_atom": 0, "cohesive_energy_eV_per_atom": 3.02, "band_gap_eV": 1.63, "gap_is_direct": true, "least_direct_gap_eV": 1.63, "density_g_per_cm3": 3.57, "volume_Å3_per_atom": 34.53, "magnetic_order": "none", "dimensions_of_bonding": 3, "is_polar": false, "nearest_neighbours_Å": {"K–O": 2.62, "Cs–O": 2.75, "K–Br": 3.47}, "neighbours": {"Cs": "1 O at 2.75 Å, 5 Br (4 at 3.73 and 1 at 3.80 Å) and 4 K at 3.79 Å [CsOBr₅ octahedron, angles 83 to 97°]", "K": "2 O at 2.62 Å (180° apart) and 4 Br at 3.47 Å [KO₂Br₄ octahedron, angles 82 to 98°]", "O": "4 K at 2.62 Å and 2 Cs at 2.75 Å", "Br": "4 K at 3.47 Å and 5 Cs (4 at 3.73 and 1 at 3.80 Å)"}, "shortest_distances_of_other_pairs_Å": {"K–K": 3.7}, "lowest_mixture_of_other_formulas": [{"formula": "CsBr", "space_group": "Pm-3m", "share_of_atoms": 0.571, "formation_energy_eV_per_atom": -2.06, "structure_is_from": "the Materials Project"}, {"formula": "K2O", "space_group": "Fm-3m", "share_of_atoms": 0.429, "formation_energy_eV_per_atom": -1.214, "structure_is_from": "the Materials Project"}], "energy_above_that_mixture_meV_per_atom": -8}, "notes_on_the_results": {"notes": ["The relaxed crystal is itself among the listed phases, one built by analogy with a form of Rb₂K₂OBr₂.", "No moments survive from a start with parallel spins.", "The band gap is direct, at Γ."], "on_the_method": {"known_error": "On compounds with a large volume per atom in our tests, it missed measured formation enthalpies by 0.06 eV per atom and volumes by 1.7% on average. Its competing phases and elements may have used any of our builds. Put on one zero, their energies agreed within 0.13 meV per atom in nine of ten, but about one magnetic run in fifty ended in another state."}}, "run_times": {"relaxation_and_ground_state": ["The learned potential PET-MAD, first guess at the structure, which DFT may not use (7 atoms): 11 s on 4 vCPUs (AMD EPYC).", "r²SCAN+rVV10 single point, 2 runs (7 atoms): 8 s (36 k-points, spin-polarised) and 8 s (147 k-points) on 4 vCPUs (AMD EPYC).", "r²SCAN+rVV10 relaxation (7 atoms, 36 k-points, 6 steps): 9 s on 4 vCPUs (AMD EPYC).", "r²SCAN+rVV10 single point with band energies, 2 runs (7 atoms, 36 k-points): 5 s (bands at 4 k-points) and 8 s (bands at 49 k-points) on 4 vCPUs (AMD EPYC).", "Together these used 3.3 vCPU-minutes."]}}